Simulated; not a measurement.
{"formula": "PdAg4Au4", "space_group": "I4/mmm", "property": "electric field gradients and quadrupole couplings", "method": {"name": "r²SCAN", "program": "our DFT code", "known_error": "These runs use's own PAW data, which differ from the ground state's."}, "notes": ["The gradients are for atoms at rest. Vzz is the tensor's principal value of largest size. A coupling is the size of eQVzz/h, for the isotope's tabulated quadrupole moment Q (Stone, IAEA, INDC(NDS)-0833, 2021).", "Spin–orbit coupling is left out, which can move the gradients at and beside Au. In our tests it moved some heavy elements' by next to nothing, and Bi's in Bi₂Se₃ by over half."], "caution": "Some of these results are doubtful; see the notes after them.", "structure": {"cell": {"a": 8.605, "c": 4.157}, "sites": [["Pd", "2a", 0, 0, 0], ["Ag", "8h", 0.335, 0.335, 0], ["Au", "8i", 0.3301, 0, 0]], "relaxed_in": "r²SCAN", "starting_structure": "a calculated one from the Alexandria database"}, "values": {"sites": {"Pd": {"Vzz_1e21_V_per_m2": 1.56, "asymmetry": 0.0, "isotope": "105Pd", "quadrupole_coupling_size_MHz": 24.8, "highest_NQR_line_MHz": 7.45}, "Ag": {"Vzz_1e21_V_per_m2": -1.24, "asymmetry": 0.37}, "Au": {"Vzz_1e21_V_per_m2": -5.25, "asymmetry": 0.42, "Vzz_axis": "at right angles to c (along its bonds to Au and Pd)", "isotope": "197Au", "quadrupole_coupling_size_MHz": 69.4, "highest_NQR_line_MHz": 35.7}}}, "ground_state": {"method": "r²SCAN", "program": "our DFT code", "energy_above_hull_meV_per_atom": 11, "magnetic_order": "none"}, "notes_on_the_results": {"notes": ["By Löwdin's projections in our DFT code, Au's d orbitals hold 9.79 electrons, and dxy + dx²−y² − (dxz + dyz)/2 − dz² is +0.01, with z along the axis of Vzz. These counts move charge from anions to cations, so they compare only between sites with like neighbours, and to about 0.03 electron. A positive imbalance makes Vzz more positive, but uneven p orbitals, which aren't counted, often outweigh it.", "The gradient at Pd is what is left of large parts that cancel. In our repeats of gradients over 0.3 × 10²¹ V/m² that passed our other checks, our DFT code's and VASP's sizes differed by over a quarter at 3 of 36 sites of Pd.", "The gradient at Au is less sure than the known error says. Those of linear gold(I) were 11 to 38% too small, and those of square-planar gold(III) up to 1.9 mm/s off, most of all where the measured one is near zero.", "At Pd and Ag, a coarser mesh of k-points may change the gradient by up to a quarter, or by 0.04 × 10²¹ V/m² where it is small.", "The remaining notes are on the crystal's structure and ground state.", "Another structure of this formula, one from Alexandria in space group I4/mmm too but with its atoms arranged differently, lies 6 meV per atom below the crystal."]}, "run_times": {"this_property": ["Our DFT code, r²SCAN single point with electric field gradients (9 atoms, 2,560 k-points): 55 s on 4 vCPUs (Intel Xeon).", "Our DFT code, r²SCAN single point with electric field gradients on a coarser k-mesh as a check (9 atoms, 1,215 k-points): 72 s on 4 vCPUs (Intel Xeon).", "Our DFT code, r²SCAN single point (9 atoms, 648 k-points): 22 s on 4 vCPUs (AMD EPYC).", "Together these used 9.9 vCPU-minutes."]}}